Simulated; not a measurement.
{"formula": "Ga1.792Al0.208O3", "space_group": "C2/m", "property": "random alloy", "of": {"alloy": "(Ga1-xAlx)2O3", "x": 0.104}, "method": {"name": "r²SCAN on a special quasirandom cell of 120 atoms, at 0 K and without the entropy of mixing; the gap is HSE06's without spin–orbit coupling, self-consistent on one k-point, plus what a dense mesh adds in the end members, and with degenerate band edges averaged", "program": "The DFT code, and icet 4.0 for the arrangement", "known_error": "In our tests on crystals other than halides to which it gave 4 to 6 eV, HSE06 missed 14 measured band gaps by 0.4 eV on average, nearly always too narrow, and 28 edges of absorption by as much, either way; in 15 alloys, mostly of tetrahedral semiconductors, its bowing was 0.2 eV off on average."}, "notes": ["In our tests two codes' mixing energies differed by up to 1.3 meV per atom, which here would be 0.03 eV in the interaction parameter.", "The distances are means over each shared site's 4 or 6 nearest atoms.", "Al is spread evenly over 2 kinds of site, though real atoms may prefer one.", "The formation energy is relative to α-Ga, fcc Al and O₂ molecules.", "Our list of phases has no other structure of this formula, so none was compared.", "Coordinates of k are in the reciprocal axes of the conventional cell."], "caution": "Some of these results are doubtful; see the notes after them.", "values": {"band_gap_eV": 4.37, "band_gap_with_spin_orbit_eV": 4.37, "gap_type": null, "valence_top_at": "near k = (1, 0.1, −0.5)", "conduction_bottom_at": "Γ", "least_direct_gap_eV": 4.39, "bowing_at_this_x_eV": 0.68, "end_members_gaps_in_this_structure_eV": {"Ga2O3": 4.18, "Al2O3": 6.57}, "mixing_energy_meV_per_atom": 1.5, "interaction_parameter_eV_per_shared_site": 0.04, "formation_energy_eV_per_atom": -2.211, "density_g_per_cm3": 5.71, "volume_Å3_per_atom": 10.38, "volume_above_vegards_law_percent": 0.0, "mean_nearest_neighbour_distances_Å": {"Ga–O": 1.93, "Al–O": 1.89}}, "structure": {"cell": {"a": 12.207, "b": 3.025, "c": 5.789, "beta": 103.85}, "sites": [[{"Ga": 0.896, "Al": 0.104}, "4i", 0.0905, 0, 0.2948], [{"Ga": 0.896, "Al": 0.104}, "4i", 0.3413, 0, 0.1853], ["O", "4i", 0.1639, 0, 0.6093], ["O", "4i", 0.1734, 0, 0.0638], ["O", "4i", 0.4964, 0, 0.7565]], "relaxed_in": "r²SCAN", "starting_structure": "one between the relaxed Ga2O3 and Al2O3, both begun in the structure of Ga2O3, which is a measured one from the Crystallography Open Database"}, "ground_state": {"method": "r²SCAN", "program": "dft", "energy_above_hull_meV_per_atom": 4}, "notes_on_the_results": {"notes": ["The direct and indirect gaps are too close to tell which is the smaller.", "The structure is the supercell's average, in Ga2O3's symmetry, and the atoms lie up to 0.08 Å from its sites. A learned potential took the relaxation's first steps, and DFT finished it."]}, "run_times": {"this_property": ["r²SCAN single point, 6 runs (10 atoms): from 5 s (450 k-points) to 13 s (96 k-points, spin-polarised) on 4 vCPUs, summing to 59 s.", "r²SCAN relaxation, 2 runs (10 atoms, 96 k-points): 7 s (5 steps) and 18 s (6 steps) on 4 vCPUs.", "r²SCAN relaxation (120 atoms, 2×2×2 k-mesh, 5 steps): 4.9 min on 16 vCPUs (AMD EPYC).", "r²SCAN single point with band energies, 7 runs (10 atoms): from 3 s (12 k-points, bands at 4 k-points) to 12 s (96 k-points, bands at 179 k-points) on 4 vCPUs, summing to 42 s.", "r²SCAN single point with band energies (120 atoms, 1 k-point, bands at 6 k-points): 1.7 min on 16 vCPUs (AMD EPYC).", "The learned potential PET-MAD, relaxations of the shaken end members, with the choice of their supercell (120 atoms): 35 s on 4 vCPUs (Intel Xeon).", "HSE06 single point with band energies, 4 runs (10 atoms, bands at 4 k-points): from 12 s to 42 s (both of those: 12 k-points) on 16 vCPUs, summing to 92 s.", "icet and the learned potential PET-MAD, search for a special quasirandom structure, and its relaxation to start DFT from (120 atoms): 29 s on 4 vCPUs (Intel Xeon).", "r²SCAN+SOC single point with band energies, 2 runs (10 atoms, 12 k-points, bands at 4 k-points): 10 to 29 s each on 4 vCPUs.", "HSE06 single point with unfolded bands (120 atoms, 1 k-point, bands at 4 k-points): 18 min on 16 vCPUs (AMD EPYC).", "Together these used 7.2 vCPU-hours.", "Its runs, timed or not, include those on its pure end members."]}}